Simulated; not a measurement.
{"material": "amorphous SiO₂/largely crystalline HfO₂ with an oxide layer of 50% Al and 50% Hg", "family": "dipole layers between amorphous silica and largely crystalline hafnia", "design": {"dopant": "Hg", "codopant": "Al", "share": 50}, "added_cations_1e14_per_cm2": {"Al": 3.63, "Hg": 3.63}, "method": "Learned potentials made this structure. NEP89 quenched the two films, and PET-MAD relaxed them, and then, with every mass set to 25 u, melted the middle of the stack at 5000 K, held it at 3200 K for 4.5 ps, cooled it to 1400 K in 9 ps and then to 100 K, and relaxed it. r²SCAN at 500 eV (PAW, Γ point, dipole correction) then relaxed it for up to 12 steps, towards 0.12 eV/Å. Atoms tagged 0 stayed where the potentials put them, and those tagged 2 moved as one body. The undoped stacks' and crystalline oxides' values were calculated beforehand in the DFT code, with the same PAW files. A threshold shift is the vacuum step of a blank, which is the same stack with a layer of HfO₂, less this stack's.", "check_against_measurements": "This method missed its check: for six elements, differences between mean shifts were 0.32 V off, where 0.25 was allowed and predicting no change gives 0.44. That supports a large change's direction, and not its size. The other quantities are unchecked. Measured with Al alone, in other stacks: +40 mV for each 10¹⁴/cm² (Suarez-Segovia et al., IEEE Electron Device Letters), and +0.12 V for 0.56 nm of its oxide (Zheng et al., IEEE Transactions on Electron Devices, 2022). No measured shift was compared for Hg.", "limits": "There is no silicon channel, gate metal or fixed charge, and the layer was put at the interface by hand. The potentials have no explicit long-range electrostatics. PET-MAD's energies favour large dipoles more than r²SCAN's do, so it probably exaggerates differences between layers. The slab's free faces can set its gap. The melt's height is fixed by an assumed volume for each oxide, which the added thickness mostly repeats.", "note": "This is one small glass. Its step scatters from glass to glass by 0.6 to 1.2 V, depending on the layer, so only the mean of many is a prediction. A state's shares are as the DFT code divides it among the atoms, and another division would give other shares.", "zero_of_the_shifts": "The blank only adds HfO₂ to HfO₂, which should shift nothing, yet its vacuum step lies 0.26 ± 0.05 V from that of the stack with no layer, for an unknown cause. So the zero of these shifts is unsure by about that much, and those from the blank were mostly more negative than the measured ones.", "threshold_shift_of_all_cells_V": {"mean": -0.323, "standard_error": 0.075, "cells": 103, "mean_from_the_stack_with_no_layer": -0.052}, "r2SCAN": {"vacuum_step_hafnia_less_silica_eV": -1.648, "slab_gap_eV": 2.152, "highest_filled_state_shares": {"Si": 0.0, "O": 0.83, "Hf": 0.04, "Al": 0.0, "Hg": 0.13}, "lowest_empty_state_shares": {"Si": 0.01, "O": 0.44, "Hf": 0.07, "Al": 0.01, "Hg": 0.48}, "threshold_shift_V": -0.327, "largest_force_left_eV_per_angstrom": 0.446, "dopants": {"Al": {"effective_coordination_number": 4.14, "oxygen_bond_angstrom": 1.792, "share_of_its_oxygens_on_Si": 0.4, "share_of_its_oxygens_on_Hf": 0.6}, "Hg": {"effective_coordination_number": 3.25, "oxygen_bond_angstrom": 2.149, "share_of_its_oxygens_on_Si": 0.31, "share_of_its_oxygens_on_Hf": 0.85}}, "Si_O_Si_bridges": 41, "oxygens_on_one_Si": 14, "O_O_bonds": 0}, "structure_from_the_learned_potentials": {"cell_angstrom": [10.5, 10.5, 29.0], "elements": "Si Si O O O Si O Si Si O O Si O O Si O O O O O O Si O O Si Si Si Si O O O Si O O O O Si O Si O O O O O Si O O O Si O O Si O Si O O Si O O O Si O Si O O O O O Si O Si O O O O Hf O Hf O Hf O O Hf O Hf Hf O O Hf O O O Hf O Hf O Hf O O O Hf O Hf O Hf Hf O Hf O O O O O O O O O O O O Hf O O O O Hf Hf O O Hf O O O Hf Hf Hf O Hf O O Hf O O O Al O Hg Al O O O O O Al O O Hg O Hg Hg Al O", "tags": "011011000100011110110110101111011001110111111100100100111010000011000100212111112222122221121212211111221112212111212121221212121222212221112211111111111111111111", "positions_angstrom": [[5.265, 9.789, 6.408], [7.71, 5.673, 9.473], [0.469, 7.214, 14.927], [4.364, 3.748, 6.813], [8.909, 5.351, 10.582], [0.894, 8.4, 13.988], [2.082, 4.79, 7.464], [4.171, 7.804, 8.422], [0.012, 1.104, 7.135], [3.672, 1.448, 12.33], [4.382, 6.175, 8.141], [0.307, 8.926, 6.144], [2.952, 1.602, 7.618], [10.207, 4.574, 14.701], [9.464, 8.529, 11.627], [8.041, 5.828, 15.18], [6.427, 5.638, 12.619], [5.263, 8.869, 7.786], [8.037, 3.787, 13.405], [9.294, 10.109, 12.038], [6.665, 4.502, 8.934], [4.08, 7.986, 11.548], [1.786, 2.92, 9.357], [0.81, 10.486, 6.247], [10.361, 0.387, 13.016], [8.231, 9.89, 6.381], [3.526, 5.08, 16.325], [6.792, 7.037, 11.869], [3.478, 6.528, 11.871], [0.026, 3.789, 11.894], [0.596, 0.721, 8.633], [6.638, 4.022, 12.617], [1.515, 5.405, 10.619], [3.448, 6.298, 5.772], [4.139, 8.991, 5.482], [8.203, 7.713, 12.279], [2.789, 0.312, 11.681], [6.488, 3.348, 11.143], [2.056, 1.378, 8.951], [3.295, 9.303, 12.002], [9.427, 8.29, 9.999], [1.26, 0.445, 12.208], [6.755, 6.722, 10.284], [5.56, 3.244, 13.516], [10.481, 4.716, 10.592], [2.755, 4.128, 12.639], [1.498, 8.148, 5.353], [10.365, 4.466, 8.94], [8.567, 4.34, 14.859], [6.758, 9.815, 5.722], [2.825, 8.132, 7.563], [5.567, 3.644, 9.82], [8.307, 6.558, 8.233], [2.994, 7.885, 5.956], [4.11, 8.113, 9.949], [2.786, 0.484, 10.052], [2.964, 5.057, 11.346], [8.932, 0.849, 6.772], [0.357, 8.107, 12.432], [9.318, 9.075, 5.454], [3.603, 5.219, 7.033], [0.397, 2.699, 7.025], [4.455, 2.186, 7.42], [5.073, 0.924, 6.583], [4.174, 4.382, 10.349], [2.405, 8.81, 14.42], [5.297, 2.321, 8.819], [10.45, 8.149, 7.562], [1.056, 3.74, 8.134], [5.58, 8.066, 12.182], [9.045, 8.014, 8.392], [8.076, 9.159, 7.814], [1.926, 5.566, 23.588], [7.34, 9.56, 18.128], [8.922, 5.566, 23.584], [10.484, 0.444, 19.477], [8.991, 9.547, 19.984], [3.632, 5.765, 19.596], [1.946, 9.698, 20.086], [7.03, 0.439, 19.484], [8.915, 2.757, 23.644], [1.921, 0.316, 23.594], [0.173, 1.608, 23.222], [0.177, 0.354, 21.638], [0.142, 5.397, 19.28], [8.928, 9.445, 22.124], [8.927, 0.318, 23.595], [0.172, 3.081, 21.835], [3.674, 6.856, 23.22], [0.18, 3.685, 17.943], [4.167, 3.827, 15.58], [5.423, 8.006, 23.647], [7.23, 5.765, 19.447], [5.419, 0.316, 23.58], [3.448, 9.904, 15.724], [7.182, 0.349, 21.637], [1.925, 4.194, 22.116], [8.935, 4.306, 19.824], [10.113, 1.234, 17.373], [1.675, 0.426, 16.285], [5.348, 3.091, 18.348], [5.274, 9.113, 16.045], [8.919, 4.192, 22.118], [7.16, 5.602, 21.638], [8.901, 8.18, 18.213], [1.591, 2.293, 17.156], [6.903, 1.776, 17.894], [5.417, 4.196, 22.12], [1.926, 2.758, 23.644], [5.358, 6.863, 19.568], [1.924, 8.008, 23.646], [8.398, 3.224, 15.994], [3.262, 9.59, 17.896], [5.293, 9.776, 19.981], [7.178, 8.327, 21.835], [0.397, 9.298, 18.075], [5.419, 5.564, 23.598], [8.846, 1.611, 19.615], [3.662, 0.347, 21.632], [10.246, 6.357, 17.496], [5.425, 9.438, 22.117], [5.416, 2.756, 23.644], [1.678, 2.741, 14.765], [3.675, 8.323, 21.827], [9.188, 9.079, 16.344], [3.669, 1.607, 23.214], [3.55, 2.704, 13.936], [3.671, 3.07, 21.819], [5.268, 1.722, 19.801], [7.173, 6.856, 23.222], [0.177, 8.327, 21.825], [0.178, 5.604, 21.633], [7.166, 3.076, 21.825], [8.686, 2.957, 18.0], [0.177, 6.86, 23.216], [1.926, 9.444, 22.118], [3.678, 5.6, 21.636], [3.602, 0.557, 19.437], [1.665, 1.532, 19.124], [4.164, 6.513, 15.909], [7.169, 1.61, 23.216], [8.929, 8.006, 23.647], [1.938, 4.567, 20.012], [5.353, 4.361, 20.016], [0.404, 5.828, 15.923], [4.023, 4.769, 17.886], [5.335, 8.199, 17.938], [0.416, 3.284, 13.564], [4.083, 1.022, 14.957], [9.092, 6.798, 19.746], [1.928, 5.065, 16.344], [2.127, 7.0, 19.027], [7.051, 4.287, 18.074], [0.025, 10.229, 16.395], [3.636, 1.995, 17.796], [9.939, 1.794, 13.582], [7.36, 9.967, 15.705], [0.081, 9.862, 14.343], [6.133, 6.223, 15.551], [6.621, 1.452, 14.322], [1.946, 8.674, 18.666], [7.404, 6.931, 17.832]]}, "structure_after_r2SCAN": {"cell_angstrom": [10.5, 10.5, 29.0], "elements": "Si Si O O O Si O Si Si O O Si O O Si O O O O O O Si O O Si Si Si Si O O O Si O O O O Si O Si O O O O O Si O O O Si O O Si O Si O O Si O O O Si O Si O O O O O Si O Si O O O O Hf O Hf O Hf O O Hf O Hf Hf O O Hf O O O Hf O Hf O Hf O O O Hf O Hf O Hf Hf O Hf O O O O O O O O O O O O Hf O O O O Hf Hf O O Hf O O O Hf Hf Hf O Hf O O Hf O O O Al O Hg Al O O O O O Al O O Hg O Hg Hg Al O", "tags": "011011000100011110110110101111011001110111111100100100111010000011000100212111112222122221121212211111221112212111212121221212121222212221112211111111111111111111", "positions_angstrom": [[5.265, 9.789, 6.408], [7.68, 5.693, 9.453], [0.11, 6.993, 14.845], [4.364, 3.748, 6.813], [8.86, 5.353, 10.573], [0.549, 8.208, 13.945], [2.082, 4.79, 7.464], [4.171, 7.804, 8.422], [0.012, 1.104, 7.135], [3.414, 1.352, 12.346], [4.382, 6.175, 8.141], [0.307, 8.926, 6.144], [2.952, 1.602, 7.618], [9.772, 4.253, 14.735], [9.289, 8.407, 11.582], [7.582, 5.462, 15.173], [6.26, 5.558, 12.517], [5.263, 8.869, 7.786], [7.805, 3.601, 13.22], [9.071, 9.987, 11.927], [6.665, 4.502, 8.934], [3.995, 7.981, 11.531], [1.786, 2.918, 9.365], [0.81, 10.486, 6.247], [10.104, 0.228, 12.931], [8.231, 9.89, 6.381], [3.01, 4.816, 16.214], [6.651, 6.972, 11.827], [3.401, 6.525, 11.815], [-0.067, 3.703, 11.838], [0.596, 0.721, 8.633], [6.374, 3.926, 12.549], [1.417, 5.417, 10.633], [3.448, 6.298, 5.772], [4.139, 8.991, 5.482], [8.066, 7.599, 12.294], [2.579, 0.198, 11.662], [6.255, 3.229, 11.111], [2.056, 1.378, 8.951], [3.14, 9.231, 12.045], [9.368, 8.208, 9.986], [1.043, 0.28, 12.2], [6.683, 6.732, 10.236], [5.283, 3.341, 13.556], [10.41, 4.702, 10.576], [2.757, 4.15, 12.524], [1.498, 8.148, 5.353], [10.365, 4.466, 8.94], [8.144, 4.033, 14.729], [6.758, 9.815, 5.722], [2.825, 8.132, 7.563], [5.499, 3.668, 9.75], [8.307, 6.558, 8.233], [2.994, 7.885, 5.956], [4.089, 8.153, 9.946], [2.703, 0.429, 10.062], [2.909, 5.085, 11.235], [8.932, 0.849, 6.772], [0.169, 7.962, 12.371], [9.318, 9.075, 5.454], [3.603, 5.219, 7.033], [0.397, 2.699, 7.025], [4.455, 2.186, 7.42], [5.073, 0.924, 6.583], [4.099, 4.437, 10.222], [2.015, 8.71, 14.41], [5.297, 2.321, 8.819], [10.45, 8.149, 7.562], [1.056, 3.74, 8.134], [5.482, 8.035, 12.203], [9.045, 8.014, 8.392], [8.076, 9.159, 7.814], [1.218, 5.274, 23.366], [6.668, 9.288, 17.953], [8.214, 5.274, 23.362], [9.834, 0.168, 19.277], [8.384, 9.256, 19.741], [2.939, 5.607, 19.439], [1.234, 9.449, 19.825], [6.329, 0.172, 19.277], [8.207, 2.464, 23.422], [1.213, 0.023, 23.372], [-0.535, 1.315, 23.0], [-0.531, 0.062, 21.416], [-0.539, 5.169, 19.119], [8.22, 9.153, 21.902], [8.219, 0.025, 23.374], [-0.536, 2.788, 21.614], [2.966, 6.563, 22.998], [-0.531, 3.53, 17.733], [3.792, 3.525, 15.66], [4.715, 7.713, 23.425], [6.527, 5.507, 19.239], [4.711, 0.023, 23.358], [2.922, 9.962, 15.614], [6.474, 0.056, 21.416], [1.217, 3.901, 21.895], [8.249, 4.039, 19.624], [9.486, 1.058, 17.188], [1.083, 0.373, 16.066], [4.667, 2.898, 18.143], [4.631, 8.862, 15.733], [8.211, 3.899, 21.896], [6.452, 5.31, 21.416], [8.267, 7.921, 18.032], [0.96, 2.15, 17.055], [6.24, 1.529, 17.663], [4.709, 3.903, 21.899], [1.218, 2.466, 23.423], [4.704, 6.613, 19.416], [1.216, 7.716, 23.424], [7.772, 2.803, 15.744], [2.636, 9.402, 17.649], [4.577, 9.514, 19.737], [6.47, 8.034, 21.613], [-0.241, 9.107, 17.748], [4.711, 5.271, 23.377], [8.161, 1.333, 19.42], [2.954, 0.054, 21.411], [9.674, 6.21, 17.347], [4.716, 9.145, 21.895], [4.708, 2.464, 23.423], [1.43, 2.633, 14.51], [2.967, 8.03, 21.605], [8.521, 8.972, 16.049], [2.961, 1.314, 22.992], [3.297, 2.708, 13.745], [2.963, 2.778, 21.597], [4.61, 1.47, 19.562], [6.465, 6.563, 23.0], [-0.531, 8.034, 21.603], [-0.53, 5.311, 21.411], [6.458, 2.784, 21.604], [8.063, 2.703, 17.914], [-0.531, 6.567, 22.994], [1.217, 9.152, 21.897], [2.97, 5.307, 21.414], [2.938, 0.335, 19.277], [0.983, 1.338, 18.961], [3.649, 6.193, 15.657], [6.461, 1.317, 22.994], [8.221, 7.714, 23.426], [1.248, 4.352, 19.772], [4.71, 4.102, 19.807], [-0.092, 5.607, 15.842], [3.402, 4.59, 17.785], [4.654, 7.939, 17.757], [0.069, 3.109, 13.468], [4.026, 0.936, 14.888], [8.379, 6.548, 19.549], [1.408, 4.756, 16.234], [1.503, 6.822, 18.77], [6.407, 4.03, 17.836], [-0.585, 10.102, 16.142], [2.966, 1.741, 17.602], [9.645, 1.607, 13.535], [6.597, 9.122, 15.479], [-0.324, 9.65, 14.256], [5.627, 5.837, 15.384], [5.978, 1.699, 15.224], [1.291, 8.472, 18.372], [6.745, 6.703, 17.618]]}, "run_times": ["melt and quench of 2 cells with the learned potential PET-MAD, 64 runs (162 atoms): 2,296 to 6,358 s each on 4 vCPUs (AMD EPYC, Intel Xeon).", "r²SCAN relaxation, 126 runs (162 atoms): 115 to 1,462 s each on 16 vCPUs (AMD EPYC, Intel Xeon).", "HSE06 single point, 4 runs (162 atoms): 617 to 666 s each on 16 vCPUs (AMD EPYC)."]}